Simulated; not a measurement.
{"formula": "Ag2WO4", "space_group": "Pnnm", "property": "the gap in a hybrid whose exact exchange follows the crystal's screening at every distance", "method": {"name": "a range-separated dielectric-dependent hybrid, starting from the crystal as relaxed in HSE06", "program": "dft", "run_in": "DD-RSH-CAM with spin–orbit coupling", "in_general": "DD-RSH-CAM (Chen et al., 2018, Phys. Rev. Materials 2, 073803) has full exact exchange at short range, and at long range a share 1/ε∞, by r²SCAN. Elements beyond Ni bring spin–orbit coupling, except beside some lanthanides. Zero-point motion is omitted. On 37 semiconductors without O or Cu, at measured cells, its mean error was 0.16 eV, and plain HSE06's 0.22. Many oxides' gaps are 0.5 to 1 eV too wide. The DFT code gives the permittivity, the screening and the levels. Our own scripts fit the range, and find the band edges, taking levels between the k-mesh's points from a like hybrid of shorter range.", "caveats": ["Where a band edge is made of d levels whose shell isn't full, DD-RSH-CAM's gap can be far too wide: by 1 to 3 eV in the monoxides from MnO to NiO (Liu et al., 2020, J. Phys.: Condens. Matter 32, 015502). In our tests it is 0.7 eV too wide in TiO₂, whose shell is empty, and in LiCoO₂, whose cobalt has no moment, it is 6.5 eV where HSE06 gives 4.2."]}, "notes": ["Where a band edge is made of d levels whose shell isn't full, DD-RSH-CAM's gap can be far too wide: by 1 to 3 eV in the monoxides from MnO to NiO (Liu et al., 2020, J. Phys.: Condens. Matter 32, 015502). In our tests it is 0.7 eV too wide in TiO₂, whose shell is empty, and in LiCoO₂, whose cobalt has no moment, it is 6.5 eV where HSE06 gives 4.2."], "structure": {"cell": {"a": 5.931, "b": 10.569, "c": 12.794}, "sites": [["Ag", "2a", 0, 0, 0], ["Ag", "2c", 0, 0.5, 0], ["Ag", "4e", 0, 0, 0.3091], ["Ag", "8h", 0.0025, 0.2489, 0.1686], ["W", "4f", 0, 0.5, 0.3613], ["W", "4g", 0.4946, 0.2602, 0], ["O", "4g", 0.2544, 0.362, 0], ["O", "4g", 0.3449, 0.9132, 0], ["O", "8h", 0.1576, 0.181, 0.393], ["O", "8h", 0.1842, 0.6407, 0.3943], ["O", "8h", 0.1896, 0.4226, 0.2755]], "relaxed_in": "HSE06", "starting_structure": "a calculated one from the Materials Project"}, "values": {"band_gap_by_DD-RSH-CAM_in_eV": 4.39, "excess_of_the_least_direct_gap_over_the_band_gap_by_DD-RSH-CAM_in_eV": 0, "electronic_permittivity_by_r²SCAN": 4.86, "inverse_range_of_the_screening_in_Å⁻¹": 1.36}, "notes_on_the_results": {"notes": ["The DFT code calculated the crystal as relaxed in HSE06, with no atom moved, and made its orbitals self-consistent in the dielectric-dependent hybrid DD-RSH-CAM. Here its share of exact exchange falls from 100% at short range to 20.6% at long range, and the rest is PBE's. The share is half way down when two electrons are 0.35 Å apart.", "The share at long range is the inverse of the electronic permittivity, which by perturbation theory in r²SCAN is 4.86, the mean of the principal values 4.71, 4.80 and 5.08.", "The inverse range, μ = 1.36 Å⁻¹, is fitted to the screening, as calculated at 1824 wavevectors in the random-phase approximation on r²SCAN's bands.", "Band gap in DD-RSH-CAM, with spin–orbit coupling: 4.39 eV, direct, at Γ. Without the coupling the band gap is 4.41 eV. The change that the coupling makes was found on a coarser k-mesh.", "r²SCAN's own gap on this structure, without the coupling, is 2.20 eV."]}, "run_times": {"this_calculation": ["r²SCAN single point (56 atoms, 16 k-points): 28 s on 4 vCPUs (AMD EPYC).", "r²SCAN DFPT permittivity and Born charges with their ground state (56 atoms, 24 k-points, further k-points of its own for the field's response): 5.8 min on 16 vCPUs (Intel Xeon).", "RPA@r²SCAN dielectric matrix at one q-point with its ground state (56 atoms, 2 k-points, 3,346 empty bands, 100 eV screening cutoff): 4.7 min on 16 vCPUs (AMD EPYC).", "DD-RSH-CAM single point, 2 runs (56 atoms): 2.2 min (6 k-points) and 3.0 min (8 k-points) on 32 vCPUs (AMD EPYC).", "r²SCAN+SOC single point with band energies (56 atoms, 8 k-points, with a search for the band edges over many further k-points): 89 s on 16 vCPUs (AMD EPYC).", "DD-RSH-CAM+SOC single point (56 atoms, 6 k-points): 2.9 h on 32 vCPUs (AMD EPYC).", "Together these used 98 vCPU-hours."]}}